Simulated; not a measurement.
{"formula": "Mg6AuBi2", "space_group": "P-62m", "property": "Bader charges", "method": {"name": "r²SCAN, with Bader's analysis of the density", "program": "our DFT code", "known_error": "In our tests on over 100 crystals, our DFT code's and VASP's mean charges of an element differed by 0.01 e in the median, and by about 0.3 e at most, in perchlorates, where our DFT code's match a calculation with all the electrons."}, "notes": ["A Bader charge is not an oxidation state: in a salt it's usually smaller, and in an alloy it also counts how the atoms share the space.", "Our own script averages the atoms' charges, and gives any maximum of the density on a bond between two like atoms of a non-metal or metalloid to those atoms.", "Electrons between the atoms, as in an electride, count as an atom's unless the density has a maximum there.", "The values leave out spin–orbit coupling."], "values": {"mean_charges_e": {"Mg": 1.5, "Au": -4.21, "Bi": -2.39}, "mean_basin_volumes_Å3": {"Mg": 7.9, "Au": 54.6, "Bi": 54.1}}, "structure": {"cell": {"a": 7.615, "c": 4.187}, "sites": [["Mg", "3f", 0.3662, 0, 0], ["Mg", "3g", 0.7643, 0, 0.5], ["Au", "1a", 0, 0, 0], ["Bi", "2d", "1/3", "2/3", 0.5]], "relaxed_in": "r²SCAN", "starting_structure": "a calculated one from the Alexandria database"}, "ground_state": {"method": "r²SCAN", "program": "our DFT code", "energy_above_hull_meV_per_atom": 15, "magnetic_order": "none"}, "run_times": {"this_property": ["Our DFT code, r²SCAN single point with Bader charges (9 atoms, 588 k-points): 35 s on 4 vCPUs (AMD EPYC)."]}}